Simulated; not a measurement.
{"property": "hyperfine couplings of a paramagnetic defect, as ESR and ENDOR would see them", "host": "polar orthorhombic HfO₂", "formula": "HfO2", "defect": "F on a site of O next to N on a site of O", "symbol": "F_O–N_O", "charge": -1, "spin_S": "1/2", "lies_on": "site 1 of O's 2 kinds (3 Hf at a mean 2.10 Å in the crystal) and site 2 of O's 2 kinds (4 Hf at a mean 2.18 Å in the crystal)", "method": "Every coupling is calculated by DFT, and not measured, in the plane-wave PAW program VASP 6.6.1 (a patched build), with the tensors as in Szász, Hornos, Marsman and Gali (Phys. Rev. B 88, 075202). Each is under its method's name: the screened hybrid HSE06; DD-PBE0, an unscreened hybrid with a share of 1/ε∞ = 0.212 of exact exchange (with ε∞ from r²SCAN in our DFT code); the meta-GGA r²SCAN; or the GGA PBEsol. With less exact exchange a trapped carrier tends to spread further. The cell has 144 sites, on r²SCAN's lattice from our DFT code, with the Γ point alone, a cutoff of 400 eV and the PAW files F, Hf_sv, N and O. The starting structure and the spin came from an earlier search over sites, shapes and spins, in r²SCAN and HSE06 in our DFT code. HSE06 relaxed it at that spin, aiming at forces under 0.05 eV/Å. Each method was then made self-consistent at that one structure and spin, from HSE06's orbitals. The contact term includes VASP's perturbative term for the core's polarisation at F, N and O, which VASP finds with a GGA's potential in every method. It leaves out the frozen core's polarisation at Hf. No quadrupole coupling is given for Hf, as the field gradient there depends too much on the PAW file or on spin–orbit coupling. The calculation is scalar-relativistic, with no spin–orbit coupling, and so has no g shift and no orbital term. It has no vibrations either. Nuclear spins, moments and abundances are from EasySpin's table, after Stone (IAEA INDC(NDS)-0658 and 0650).", "lab_check": "Couplings of a host's own d metal, or of a guest like it, with spin in its d shell are hardly checked, and may be as poor as those of other transition metals. For transition-metal guests' own nuclei, the method missed its check against 28 measured couplings: HSE06's median error in a coupling's size was 39%, with 8 within 30%. DD-PBE0's was 39%, r²SCAN's 51% and PBEsol's 48%. Even the 16 d³ and d⁵ ions of V to Fe, which have little orbital moment, were all too small in size in HSE06, by 30 to 57%. The 5 d⁷ and d⁸ ions of Co, Ni and Cu, whose orbital term is left out, were all too large, by 15 to 216%. For nuclei other than transition-metal guests' own, the method passed its check against 73 measured couplings of 45 centres: HSE06's median error in a coupling's size was 7%, with 65 within 30%. DD-PBE0's was 7%, r²SCAN's 10% and PBEsol's 19%. HSE06's median error in 16 measured quadrupole couplings' sizes was 8%, and 58 of 71 centres had the point group of their source's model. Signs weren't checked, and many of the measured values were read from abstracts or from others' tables. Another 8 measured centres have no finished calculation.", "known_error": "In tests in HSE06 on a few centres, the largest coupling of the atom with the most spin changed by up to 7% in a cell twice as large (5 centres, in SiC, AlN, Si₃N₄ and HfO₂), by up to 3% with a higher cutoff and finer grids (9 centres), and by under 1% when relaxed further (10). In the first two of those tests, weaker couplings changed by up to 11% and 6%. All of those were at the Γ point. For five more centres in smaller cells of InGaZnO₄, In₂O₃ and ZnO, three of them at a mean-value point, the higher cutoff and finer grids changed none by over 4%. In narrower gaps the spin reaches further, and the errors are larger: for Se⁺ in Si, in PBEsol, 512 sites on a mesh changed the nearest Si's coupling by about 20%, and a weaker one by over a factor of two. Each PAW file was tested on a few small radicals or free ions, against all-electron X2C in PySCF in the same functional, with the coupling's operator by our own code. Each isotope below has VASP's error in a for the worst test with s-like spin, and for the worst with pure p or d spin, whose a comes from polarisation alone, where there was such a test. Those errors are percentages of the all-electron HSE06 value, and a positive one lies on the side away from zero. With p or d spin, much of r²SCAN's and PBEsol's difference from HSE06 in a is this error in the core's treatment, so b and the atoms' spins compare the functionals more fairly. The field gradients weren't tested in that way. Quadrupole couplings of B, Zn, Ga, Ge and In may be somewhat off. Searching 61 defects again, with three times the random moves, found a lower state at 7 of their 183 stable charges (4%).", "definitions": "Couplings are for H = S·A·I, with the state's whole spin S, and include the sign of the isotope's magnetic moment. The isotropic part a is the contact term. The axial part b is half of the dipolar principal value of largest size, so an axial tensor has a + 2b along its axis and a − b across it. At g = 2, 28.0 MHz splits a line by 1 mT. Vzz is the electric field gradient's principal value of largest size, and η is |Vxx − Vyy|/|Vzz|. In the methods other than HSE06, b and Vzz are from the principal values whose axes lie nearest to HSE06's. An atom's spin is the net spin, in electrons, of all the space that is nearer to it than to any other atom, so a vacancy's is shared among its neighbours. The parts by angular momentum are those within its PAW sphere, which misses much of a diffuse orbital and can take in some of a neighbour's. Places are in Å from the defect's middle. They and the axes are in the Cartesian frame of the primitive cell below. A small v is a vacancy.", "notes": ["In the search this charge was never the lowest, at any Fermi level in the gap, so it would be seen only out of equilibrium, as after light or irradiation.", "Spin lies in the d shell of Hf. Except in high-spin d⁵ and octahedral d³, the missing orbital term can change its couplings by up to a factor of three, or even their sign.", "In the search for starts this host's cell held electrons even around isovalent Zr, so a weakly held electron may be partly the host's own."], "structure_in_HSE06": {"in_words": "One F lies on a 3-fold site of O, with 3 Hf at 2.15 to 2.31 Å, 1 N at 2.54 Å and 4 O at 2.59 to 2.77 Å. One N lies on a 4-fold site of O, with 4 Hf at 2.09 to 2.20 Å, 1 F at 2.54 Å and 3 O at 2.58 to 2.65 Å. Those two atoms are 2.54 Å apart.", "atoms_as_element_x_y_z_spin": ["F -0.35 -1.19 0.28 0.01", "N 0.35 1.19 -0.28 0.00", "Hf 1.49 0.00 1.00 0.00", "Hf 1.73 2.23 -1.50 0.00", "Hf -1.39 -2.88 1.10 0.27", "Hf -0.86 0.02 -1.62 0.00", "Hf -1.15 2.22 0.94 0.00", "O 0.21 1.30 2.29 0.00", "O -2.89 -1.67 0.15 0.07", "O 0.17 1.29 -2.89 0.00", "O -2.28 0.91 -0.32 0.00", "O 2.26 -1.74 0.24 0.00", "O 3.05 0.91 -0.26 0.00", "O 0.36 -3.76 -0.31 0.01", "O 0.87 -1.07 2.76 0.00", "O 0.85 -1.09 -2.28 0.00", "O -0.32 3.96 0.28 0.00", "O 2.31 3.27 0.29 0.00", "O -1.72 -1.79 2.82 0.03", "Hf -3.47 -2.79 3.47 0.23"]}, "spin_on_all_atoms_by_element": {"HSE06": {"F": 0.01, "Hf": 0.64, "N": 0.0, "O": 0.35}, "DD-PBE0": {"F": 0.01, "Hf": 0.64, "N": 0.0, "O": 0.35}, "r²SCAN": {"F": 0.01, "Hf": 0.65, "N": 0.0, "O": 0.35}, "PBEsol": {"F": 0.01, "Hf": 0.64, "N": 0.0, "O": 0.35}}, "isotopes": {"¹⁹F": {"I": "1/2", "γ/2π_MHz/T": 40.078, "natural_abundance_percent": 100.0, "tests_on_radicals": {"with s-like spin": {"all_electron_a_in_HSE06_MHz": 999, "VASP's_error_percent": {"HSE06": -1, "r²SCAN": 7, "PBEsol": 0}}, "with pure p spin": {"all_electron_a_in_HSE06_MHz": 153, "VASP's_error_percent": {"HSE06": 32, "r²SCAN": 205, "PBEsol": 59}}, "VASP's_error_in_b_in_HSE06_percent": 1}}, "¹⁴N": {"I": "1", "γ/2π_MHz/T": 3.078, "Q_barn": 0.02044, "natural_abundance_percent": 99.632, "tests_on_radicals": {"with s-like spin": {"all_electron_a_in_HSE06_MHz": 127, "VASP's_error_percent": {"HSE06": 2, "r²SCAN": 13, "PBEsol": 5}}, "with pure p spin": {"all_electron_a_in_HSE06_MHz": 26.2, "VASP's_error_percent": {"HSE06": 6, "r²SCAN": 67, "PBEsol": 22}}, "VASP's_error_in_b_in_HSE06_percent": 3}}, "¹⁷⁷Hf": {"I": "7/2", "γ/2π_MHz/T": 1.728, "Q_barn": 3.37, "natural_abundance_percent": 18.6, "tests_on_radicals": {"with pure d spin": "none", "with s-like spin": {"all_electron_a_in_HSE06_MHz": 511, "VASP's_error_percent": {"HSE06": 10, "r²SCAN": 10, "PBEsol": 12}}, "VASP's_error_in_b_in_HSE06_percent": -7}}, "¹⁷O": {"I": "5/2", "γ/2π_MHz/T": -5.774, "Q_barn": -0.0256, "natural_abundance_percent": 0.038, "tests_on_radicals": {"with s-like spin": {"all_electron_a_in_HSE06_MHz": -275, "VASP's_error_percent": {"HSE06": 3, "r²SCAN": 15, "PBEsol": 6}}, "with pure p spin": {"all_electron_a_in_HSE06_MHz": -58.8, "VASP's_error_percent": {"HSE06": 5, "r²SCAN": 69, "PBEsol": 19}}, "VASP's_error_in_b_in_HSE06_percent": 2}}}, "about_the_shells": "No symmetry was imposed on the runs. The approximate point group has those of the crystal's operations that keep the nearby atoms within 0.07 Å (0.2 Å in a flexible network, if its bonds match), and the main spins and their couplings within 15%, in HSE06 or on a mesh if one was run. Spins and tensors are averaged over it, since the supercell and its k-point often have less symmetry than the defect. Where they split like nuclei by more than that, the group found is too low. A shell is the nuclei of one element that lie about as far from the defect's middle and whose principal values match within about 5% of the largest, by symmetry or by chance. Its values are their mean, and its place, neighbours and axis are those of one of them. Only the defect's own atoms, those with the most spin and the most strongly coupled are given, and none that lies nearly as close to the defect's image in the next cell. The values are for one frozen structure, whose spin can be gathered on fewer atoms than ESR finds. A real centre that hops or tunnels between like distortions shows their average, and one on another of the host's sites may differ.", "approximate_point_group": "C1", "shells": [{"nucleus": "¹⁹F", "count": 1, "role": "the defect's own", "place_Å": "-0.35 -1.19 0.28", "from_the_nearest_atom_with_the_most_spin_Å": 2.15, "neighbours": "3 Hf at 2.15 to 2.31 Å", "spin_on_each_atom": {"HSE06": 0.009, "DD-PBE0": 0.009, "r²SCAN": 0.009, "PBEsol": 0.009}, "isotropic_a_MHz": {"HSE06": -3.31, "DD-PBE0": -2.95, "r²SCAN": 2.24, "PBEsol": -2.21}, "core's_part_of_a_in_HSE06_MHz": -0.87, "axial_b_MHz": {"HSE06": 4.75, "DD-PBE0": 4.74, "r²SCAN": 4.48, "PBEsol": 4.78}, "principal_values_in_HSE06_MHz": [-8.9, -7.2, 6.18], "axis_of_b_in_HSE06": "0.84 -0.51 -0.19"}, {"nucleus": "¹⁴N", "count": 1, "role": "the defect's own", "place_Å": "0.35 1.19 -0.28", "from_the_nearest_atom_with_the_most_spin_Å": 4.64, "neighbours": "4 Hf at 2.09 to 2.20 Å", "spin_on_each_atom": {"HSE06": 0.0, "DD-PBE0": 0.0, "r²SCAN": 0.0, "PBEsol": 0.0}, "isotropic_a_MHz": {"HSE06": -0.03, "DD-PBE0": -0.02, "r²SCAN": -0.03, "PBEsol": -0.04}, "core's_part_of_a_in_HSE06_MHz": 0.01, "axial_b_MHz": {"HSE06": 0.03, "DD-PBE0": 0.03, "r²SCAN": 0.03, "PBEsol": 0.03}, "principal_values_in_HSE06_MHz": [-0.07, -0.05, 0.04], "quadrupole_coupling_eQVzz/h_MHz": {"HSE06": 0.68, "DD-PBE0": 0.67, "r²SCAN": 0.69, "PBEsol": 0.65}, "η_in_HSE06": 0.51}, {"nucleus": "¹⁷⁷Hf", "count": 1, "place_Å": "-0.83 -5.15 3.53", "from_the_nearest_atom_with_the_most_spin_Å": 3.37, "neighbours": "7 O at 2.04 to 2.24 Å", "spin_on_each_atom": {"HSE06": 0.02, "DD-PBE0": 0.02, "r²SCAN": 0.022, "PBEsol": 0.026}, "spin_in_its_sphere_in_HSE06": {"s": 0.001, "d": 0.019}, "isotropic_a_MHz": {"HSE06": 32.5, "DD-PBE0": 32.9, "r²SCAN": 29.0, "PBEsol": 31.7}, "axial_b_MHz": {"HSE06": -0.93, "DD-PBE0": -0.96, "r²SCAN": -0.89, "PBEsol": -1.13}, "principal_values_in_HSE06_MHz": [34.0, 32.9, 30.7], "axis_of_b_in_HSE06": "-0.56 -0.37 0.74"}, {"nucleus": "¹⁷O", "count": 1, "place_Å": "-2.89 -1.67 0.15", "from_the_nearest_atom_with_the_most_spin_Å": 2.15, "neighbours": "3 Hf at 2.03 to 2.15 Å", "spin_on_each_atom": {"HSE06": 0.072, "DD-PBE0": 0.072, "r²SCAN": 0.07, "PBEsol": 0.066}, "spin_in_its_sphere_in_HSE06": {"s": 0.002, "p": 0.021}, "isotropic_a_MHz": {"HSE06": -15.2, "DD-PBE0": -14.9, "r²SCAN": -18.8, "PBEsol": -11.5}, "core's_part_of_a_in_HSE06_MHz": 3.71, "axial_b_MHz": {"HSE06": -5.39, "DD-PBE0": -5.37, "r²SCAN": -5.46, "PBEsol": -4.72}, "principal_values_in_HSE06_MHz": [-26.0, -9.92, -9.66], "axis_of_b_in_HSE06": "-0.57 -0.51 0.64", "quadrupole_coupling_eQVzz/h_MHz": {"HSE06": 2.16, "DD-PBE0": 2.11, "r²SCAN": 1.94, "PBEsol": 1.76}, "η_in_HSE06": 0.35}, {"nucleus": "¹⁷O", "count": 1, "place_Å": "-2.36 -4.33 2.33", "from_the_nearest_atom_with_the_most_spin_Å": 2.14, "neighbours": "4 Hf at 2.11 to 2.21 Å", "spin_on_each_atom": {"HSE06": 0.096, "DD-PBE0": 0.096, "r²SCAN": 0.093, "PBEsol": 0.087}, "spin_in_its_sphere_in_HSE06": {"s": 0.001, "p": 0.024}, "isotropic_a_MHz": {"HSE06": -9.73, "DD-PBE0": -9.41, "r²SCAN": -15.5, "PBEsol": -5.11}, "core's_part_of_a_in_HSE06_MHz": 4.6, "axial_b_MHz": {"HSE06": -7.34, "DD-PBE0": -7.32, "r²SCAN": -7.36, "PBEsol": -6.46}, "principal_values_in_HSE06_MHz": [-24.4, -2.82, -1.95], "axis_of_b_in_HSE06": "-0.53 0.74 -0.41", "quadrupole_coupling_eQVzz/h_MHz": {"HSE06": 0.89, "DD-PBE0": 0.88, "r²SCAN": 0.88, "PBEsol": 0.84}, "η_in_HSE06": 0.83}, {"nucleus": "¹⁷⁷Hf", "count": 1, "role": "the one with the most spin in HSE06", "place_Å": "-1.39 -2.88 1.10", "neighbours": "6 O at 2.07 to 2.42 Å and 1 F at 2.15 Å", "spin_on_each_atom": {"HSE06": 0.268, "DD-PBE0": 0.263, "r²SCAN": 0.256, "PBEsol": 0.227}, "spin_in_its_sphere_in_HSE06": {"s": 0.002, "p": 0.003, "d": 0.236}, "isotropic_a_MHz": {"HSE06": -9.71, "DD-PBE0": -7.09, "r²SCAN": -12.9}, "axial_b_MHz": {"HSE06": 6.55, "DD-PBE0": 6.74, "r²SCAN": 5.11, "PBEsol": 6.67}, "principal_values_in_HSE06_MHz": [-21.0, -11.5, 3.38], "axis_of_b_in_HSE06": "0.98 -0.06 -0.21"}, {"nucleus": "¹⁷⁷Hf", "count": 1, "place_Å": "-3.47 -2.79 3.47", "from_the_nearest_atom_with_the_most_spin_Å": 3.15, "neighbours": "7 O at 2.06 to 2.25 Å", "spin_on_each_atom": {"HSE06": 0.227, "DD-PBE0": 0.225, "r²SCAN": 0.223, "PBEsol": 0.203}, "spin_in_its_sphere_in_HSE06": {"s": 0.001, "p": 0.004, "d": 0.183}, "isotropic_a_MHz": {"HSE06": -5.4, "DD-PBE0": -3.95, "r²SCAN": -9.73}, "axial_b_MHz": {"HSE06": 8.49, "DD-PBE0": 8.64, "r²SCAN": 7.45, "PBEsol": 8.28}, "principal_values_in_HSE06_MHz": [-16.3, 11.6, -11.5], "axis_of_b_in_HSE06": "-0.08 -0.23 0.97"}, {"nucleus": "¹⁷⁷Hf", "count": 1, "place_Å": "-3.84 -5.09 1.00", "from_the_nearest_atom_with_the_most_spin_Å": 3.3, "neighbours": "7 O at 2.06 to 2.20 Å", "spin_on_each_atom": {"HSE06": 0.071, "DD-PBE0": 0.073, "r²SCAN": 0.071, "PBEsol": 0.085}, "spin_in_its_sphere_in_HSE06": {"p": 0.001, "d": 0.059}, "isotropic_a_MHz": {"HSE06": -10.2, "DD-PBE0": -9.85, "r²SCAN": -15.8, "PBEsol": -7.71}, "axial_b_MHz": {"HSE06": 2.18, "DD-PBE0": 2.31, "r²SCAN": 1.92, "PBEsol": 2.84}, "principal_values_in_HSE06_MHz": [-12.8, -12.0, -5.82], "axis_of_b_in_HSE06": "0.10 0.99 0.11"}], "agreement_between_methods": {"about": "Each is against HSE06. The overlap is 1 − Σ|s − s′|/Σ(|s| + |s′|) over all atoms, and is 1 where their spins are the same. The counts and the mean are over the shells above that have a principal value of 5 MHz or more in HSE06, and the mean is of the changes' sizes, in the principal value whose axis lies nearest to that of HSE06's largest. DD-PBE0 has nearly HSE06's share of exact exchange in this host, so their agreement is little test.", "DD-PBE0": {"overlap_of_the_atoms'_spins": 0.99, "shells_with_the_same_sign_of_a": "7 of 7", "same_strongest_shell": true, "mean_change_in_the_largest_principal_value_percent": 4}, "r²SCAN": {"overlap_of_the_atoms'_spins": 0.97, "shells_with_the_same_sign_of_a": "6 of 7", "same_strongest_shell": true, "mean_change_in_the_largest_principal_value_percent": 24}, "PBEsol": {"overlap_of_the_atoms'_spins": 0.91, "shells_with_the_same_sign_of_a": "5 of 7", "same_strongest_shell": true, "mean_change_in_the_largest_principal_value_percent": 27}}, "host_crystal": {"space_group": "Pca2_1", "primitive_cell_Å": ["0.0000 5.0301 0.0000", "0.0000 0.0000 5.0588", "5.2461 0.0000 0.0000"], "supercell_matrix": [[-2, 1, -1], [1, -2, -1], [-1, -2, 1]], "nearest_image_Å": 12.4}, "run_times": ["a rough start in PBEsol or PBEsol+U, an HSE06 relaxation, and the couplings in HSE06 and then in the three other methods, in VASP (144 atoms): 6,174 s on 16 vCPUs (AMD EPYC)."]}